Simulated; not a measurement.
{"formula": "CuAlSnS4", "space_group": "Imma", "property": "effective masses", "method": {"name": "r²SCAN without spin–orbit coupling or phonons, as the bare bands' conductivity masses, averaged over each edge's carriers at 300 K", "program": "The DFT code and BoltzTraP2 26.3.1"}, "notes": ["A carrier's mass is the harmonic mean over directions.", "The distance to the next band is the least at one k-point, among the states within 0.1 eV of the edge.", "Coordinates of k are in the reciprocal axes of the conventional cell.", "The remaining notes are on the crystal's structure and ground state.", "r²SCAN puts Cu's and Ag's filled d levels too high, so such a compound's gap is typically 0.6 to 1.1 eV too narrow, and can close."], "caution": "Some of these results are doubtful; see the notes after them.", "values": {"electron_mass_mₑ": 0.74, "electron_masses_by_direction_mₑ": {"along c": 0.6, "along a": 0.72, "along b": 0.99}, "electron_density_of_states_mass_mₑ": 1.1, "effective_density_of_conduction_states_at_300_K_per_cm3": 2.7e+19, "conduction_bottom_at": "Γ", "distance_to_the_next_conduction_band_eV": 0.0, "hole_mass_mₑ": 0.97, "hole_masses_by_direction_mₑ": {"along c": 0.82, "along a": 0.83, "along b": 1.5}, "hole_density_of_states_mass_mₑ": 6.0, "effective_density_of_valence_states_at_300_K_per_cm3": 3.7e+20, "valence_top_at": "near k = (0.2, 0.13, 0.33)", "distance_to_the_next_valence_band_eV": 0.0}, "structure": {"cell": {"a": 7.151, "b": 7.288, "c": 10.189}, "sites": [["Cu", "4e", 0, 0.25, 0.6333], ["Al", "4c", 0.25, 0.25, 0.25], ["Sn", "4a", 0, 0, 0], ["S", "8h", 0, 0.0212, 0.2492], ["S", "8i", 0.2493, 0.25, 0.4903]], "relaxed_in": "r²SCAN", "starting_structure": "a calculated one from the Materials Project"}, "ground_state": {"method": "r²SCAN", "program": "dft", "energy_above_hull_meV_per_atom": 0, "magnetic_order": "none"}, "notes_on_the_results": {"notes": ["The gap of these bands, 0.86 eV, is well under HSE06's with spin–orbit coupling, 1.46, so their edges may be other states than the real ones, or have other shapes."], "on_the_method": {"known_error": "These bands' gap is far from HSE06's, which our tests don't cover, and a light band's mass can then be off by a factor of two or more."}}, "run_times": {"this_property": ["r²SCAN single point with band energies, 2 runs (14 atoms, 108 k-points): 14 s (bands at 1 k-point) and 21 s (bands at 38 k-points) on 4 vCPUs (AMD EPYC).", "r²SCAN single point with band energies, 5 runs (14 atoms, 108 k-points): from 14 s (bands at 320 k-points) to 20 s (bands at 266 k-points) on 16 vCPUs (AMD EPYC), summing to 85 s.", "BoltzTraP2, band interpolation and Boltzmann transport (14 atoms, 7 bands, 757 irreducible k-points): 19 s on 4 vCPUs (AMD EPYC).", "Together these used 26 vCPU-minutes."]}}